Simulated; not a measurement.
{"formula": "CdGaAsS", "space_group": "R3m", "property": "point defect", "of": {"defect": "Gd on Cd's site"}, "method": {"name": "r²SCAN supercell at one k-point, searched from several starting structures in PBEsol, corrected for its size, and set against HSE06's band edges, with the 4f electrons of Gd held in the core, as many as Gd³⁺ has, but put in the valence for a final correction to the energy", "program": "VASP 6.6.1, with our DFT code for the band edges and the permittivity, and pydefect 0.10.1 for the correction", "known_error": "This sort of defect wasn't checked systematically, but donors' levels deeper than 0.1 eV were 0.4 eV from measured ones on average, and anion vacancies' 0.6 eV; any level at which the 4f shell of Gd gains or loses an electron is missing, and so is any charge that needs one; formation energies were 0.5 eV off for Schottky and Frenkel pairs, nearly all in halides, and a like calculation of neutral oxygen vacancies was 0.8 eV off. The correction for Gd's 4f electrons hasn't been checked against measurement."}, "notes": ["Charges from +1 to −1 were calculated, in a supercell of 48 atoms whose images lie 10.8 Å apart. There, at one mean-value k-point, away from Γ, VASP relaxed ten defect structures with PBEsol, and then, with r²SCAN, the best at each charge that the defect held. A relaxation stops, often at its first step in the second functional, once it is predicted to gain under 4 meV more in the first or 8 meV in the second, and that gain is counted. One that runs out of steps may have up to 50 meV left. The size correction (after Kumagai and Oba) uses a static permittivity of 11.3 to 11.7 by axis.", "Only the nearest neighbours are listed, so longer bonds may be left out."], "values": {"host_band_gap_eV": 1.39, "stable_charges": [1, 0], "further_charges_may_be_stable": true, "transition_levels": [{"charges": "+1/0", "above_valence_band_eV": 1.38, "below_conduction_band_eV": 0.01, "kind": "shallow donor"}], "formation_energy_with_fermi_level_at_valence_band_top_eV": {"+1": 0.69, "0": 2.07}, "formation_energy_with_fermi_level_in_mid_gap_eV": 1.38, "growth_for_these_energies": {"favours_the_defect": "most", "chemical_potentials_from_elements_at_0_K_eV": {"Gd": -3.46, "Cd": 0.0}, "in_equilibrium_with": ["the phases into which the crystal would decompose, in its place", "elemental Cd", "solid CdS from the Materials Project", "solid Gd₂S₃ from the Materials Project"]}}, "structure": {"cell": {"a": 4.05, "c": 20.212}, "sites": [["Cd", "3a", 0, 0, 0], ["Ga", "3a", 0, 0, 0.4996], ["As", "3a", 0, 0, 0.8709], ["S", "3a", 0, 0, 0.3844]], "relaxed_in": "r²SCAN", "starting_structure": "a calculated one, made by putting other elements into a structure from the Materials Project or the Crystallography Open Database and relaxing it with the learned potential PET-OMat"}, "ground_state": {"method": "r²SCAN", "program": "our DFT code", "energy_above_hull_meV_per_atom": 12, "magnetic_order": "none"}, "notes_on_the_results": {"notes": ["Aligned by the mean electrostatic potential, HSE06's valence-band top lies 0.21 eV below r²SCAN's, and its conduction-band bottom 0.20 eV above r²SCAN's, whose gap is 0.98 eV with the supercell's settings. Unless it is said below, a deep level stays put while those edges move, so its depth changes by that edge's shift.", "The level (+1/0) is shallow: no deeper state of its electron was found by a search that began in PBEsol, and a hydrogen-like model with a calculated band mass of 0.094 free-electron masses binds it by under 0.01 eV.", "At a charge of +1, it has 3 S at 2.62 Å and 1 As at 2.81 Å, where Cd had 3 S at 2.56 Å and 1 As at 2.61 Å.", "These energies put the crystal 12 meV per atom above its competing phases of other formulas, which is within the functional's error, so it is taken as level with them, which narrows the chemical potentials' range or fixes them.", "The 4f electrons of Gd are held in the core, so any band edge, level or trapping that they would bring is left out. But the competing phases have those electrons in the valence. So VASP repeated the finished supercell that way at a charge of +1, with the atoms held and seven more unpaired electrons, and likewise the ferromagnetic metal. That moved the formation energy by +0.20 eV at +1, which the energies here include. The change at +1 is taken to hold at a charge of 0 too, where Gd's own state is much the same. At a charge of −1 the extra electrons spread widely from each of the search's usual starting structures that settled in PBEsol, whose conduction band lies too low. So four distorted starting structures were relaxed again at a k-point where that band lies 0.29 eV higher. The lowest structure that kept those electrons localised gave no such state back at the usual k-point, with its atoms held. A DX centre isn't ruled out.", "The remaining notes are on the crystal's structure and ground state.", "At its size, the gap in r²SCAN is typically 20 to 40% too narrow, by our tests, and can be under half the real one."]}, "run_times": {"this_property": ["Our DFT code, r²SCAN single point (4 atoms, 108 k-points): 4 s on 4 vCPUs (AMD EPYC 9R45).", "Our DFT code, HSE06 single point with band energies (4 atoms, 196 k-points, bands at 2 k-points): 58 s on 16 vCPUs (Intel Xeon).", "Our DFT code, r²SCAN single point with band energies (4 atoms, 196 k-points, bands at 4 k-points): 4 s on 4 vCPUs (AMD EPYC).", "Our DFT code, r²SCAN DFPT Γ-point phonons, permittivity and Born charges with their ground state (4 atoms, 256 k-points, further k-points of its own for the field's response): 25 s on 16 vCPUs (AMD EPYC).", "pydefect, finite-size charge corrections, 11 runs: 2 to 3 s each on 4 vCPUs, summing to 23 s.", "Its runs, timed or not, include those on the perfect crystal, and any on an element, but not those behind its hull of competing phases."]}}